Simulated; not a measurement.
{"formula": "Eu3Ga2", "space_group": "C2/c", "property": "optical response and colour of a metal", "method": {"name": "r²SCAN", "program": "dft", "known_error": "In our tests on 21 metals, its reflectance near 633 nm missed the measured one by 4 percentage points in the median, but by 19 to 28 in copper, TiN and AuAl₂, and in an earlier test by 38 in VN."}, "notes": ["The spectrum is that of independent particles, without local fields or spin–orbit coupling. The free electrons' damping isn't calculated, but taken as 0.1 eV. The transitions between bands are smeared by 0.1 eV, and their lifetimes, which would smooth peaks and dips, are left out.", "A reflectance is a flat surface's at normal incidence, and the colour is that of its mirror reflection in daylight. They and ε are means over polarisations. The film is free-standing and has that mean ε, and the sunlight is AM1.5G. The sphere is far smaller than the wavelength, and a value for a range is a mean over photon energy.", "The lowest plasmon is taken as the first energy at which ε₁ rises through zero with an ε₂ under 2, or under 5 if that zero is sharp. The strongest peak of energy loss can lie far higher. Over 8 eV ε₁ often grazes zero, so the plasmon can be many eV wide, and another zero could have counted. Its energy hasn't been tested against measurement.", "The remaining notes are on the crystal's structure and ground state.", "r²SCAN puts Eu's filled 4f levels too high, which narrows the gap of a compound of divalent Eu or closes it, and its volume can be 5% too small.", "r²SCAN can choose the wrong magnetic order in a metal."], "caution": "Some of these results are doubtful; see the notes after them.", "values": {"unscreened_plasma_energy_of_free_electrons_eV": 1.36, "least_unscreened_plasma_energy_over_polarisations_eV": 1.07, "polarisation_of_plasmon_and_onset": "in the direction in which the crystal conducts best", "lowest_plasmon_eV": 11.39, "interband_onset_eV": null, "reflectance_percent": {"450 nm": 43, "550 nm": 49, "633 nm": 52, "650 nm": 53}, "permittivity_at_633_nm": {"ε1": -2.7, "ε2": 15}, "interband_ε2": {"0.5 eV": 51, "0.75 eV": 41, "1 eV": 30, "1.25 eV": 25, "1.5 eV": 22, "2 eV": 14, "3 eV": 8.2, "5 eV": 6.9}, "plasmonic_quality_−ε1/ε2_at_633_nm": 0.19, "colour_CIELAB": {"L*": 76, "a*": 1, "b*": 6, "C*": 6}, "sunlight_absorbed_by_an_opaque_piece_percent": 47, "daylight_through_a_10_nm_film_percent": 36, "width_of_hyperbolic_range_eV": 0.0, "absorption_of_a_small_sphere_in_water_um2_per_um3": {"400 to 700 nm": 24, "700 to 1350 nm": 6.3}, "mean_interband_ε2_from_800_to_2500_nm": 33}, "structure": {"cell": {"a": 8.487, "b": 8.438, "c": 8.414, "beta": 109.12}, "sites": [["Eu", "4e", 0, 0.1713, 0.25], ["Eu", "8f", 0.1981, 0.4619, 0.9656], ["Ga", "8f", 0.0944, 0.2062, 0.6607]], "relaxed_in": "r²SCAN", "starting_structure": "a measured one from the Crystallography Open Database"}, "ground_state": {"method": "r²SCAN", "program": "dft", "energy_above_hull_meV_per_atom": 0, "magnetic_order": "antiferromagnetic"}, "notes_on_the_results": {"notes": ["The free electrons' plasma energy is 1.36 eV (1.6 at 34° from c, 1.3 at 54° from b and 1.1 at 42° from b). The plasmon is given for light polarised in the direction in which the crystal conducts best. That polarisation's ε₁ first rises through zero at 0.34 eV, but with an ε₂ of 75 that is too damped to count as a plasmon. The lowest zero that is sharp, or has little loss, is the plasmon at 11.39 eV.", "For light polarised in the direction in which the crystal conducts best, the ε₂ of the transitions between bands is already over 1 at 0.3 eV, the lowest energy that is looked at, so no onset is given. A clear window, in which it stays under 1 just above the plasmon, is looked for only where the plasmon lies under 5 eV.", "At 633 nm, by axis, ε is −6.5 + 15i at 29° from c, −1.9 + 14i at 19° from b and 0.22 + 14i at 48° from a. Depending on the polarisation, the reflectance runs from 48 to 59%, a contrast of 11 points.", "The absorption of a small sphere of it in water has no strong, clear peak between 0.5 and 5 eV, but rises to 69 μm² per μm³ by 5 eV. The sphere's plasmon needs ε₁ near −3.5 and a small ε₂.", "From 0.71 eV to 4.88 eV, ε₁ is negative for one polarisation and positive for another. But to count as hyperbolic it has to be larger in size than ε₂ in both, and no such range is 0.05 eV wide. Within that stretch it comes nearest at 1.40 eV, where ε is −5.9 + 28i at 19° from c and 3.7 + 21i at 30° from b.", "These are the figures of the magnetic order that is given, and can change much with that order. The plasma energy and colour can be far off if the moments are false. Its magnetic order, with its orbitals, has less symmetry than the structure, and so adds to any difference between polarisations. Domains, or warmth, would average that part out. r²SCAN misplaces the f levels of Eu, so the transitions from or to them are unreliable.", "The remaining notes are on the crystal's structure and ground state.", "Its volume ends 6% smaller than in the measured structure from which it began, which is beyond the usual error.", "Learned potentials relaxed some other structures of this formula and put them higher, and DFT didn't calculate them, so one may still be lower.", "In its magnetic order, a distortion strains the crystal by up to 0.5% and shifts atoms by up to 0.02 Å, which is averaged out in the structure that is given."]}, "run_times": {"this_property": ["r²SCAN single point with independent-particle optics (20 atoms, 144 k-points, 298 empty bands, spin-polarised): 4.3 h on 32 vCPUs (AMD EPYC)."]}}